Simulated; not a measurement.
{"formula": "CuAlF5", "space_group": "Immm", "property": "band gap", "method": {"name": "HSE06, without phonons or spin–orbit coupling", "program": "dft", "known_error": "In our tests on 44 magnetic insulators of 3d metals, HSE06 missed the measured gap, mostly an edge of absorption, by 0.7 eV on average, and was usually too wide."}, "notes": ["Whether the gap is direct is judged in the zone of the magnetic cell, which is twice as large as the crystal's primitive cell and folds its bands.", "Excitations within a partly filled d shell can absorb light far below this gap.", "The remaining notes are on the crystal's structure and ground state.", "r²SCAN can choose the wrong magnetic order, or give one to a crystal that really has none."], "values": {"band_gap_eV": 4.76, "gap_type": "indirect", "least_direct_gap_eV": 4.85, "sizes_of_the_largest_moments_within_atomic_spheres_μB": {"Cu": 0.84}}, "structure": {"cell": {"a": 3.549, "b": 6.143, "c": 7.286}, "sites": [["Cu", "2a", 0, 0, 0], ["Al", "2c", 0.5, 0.5, 0], ["F", "2d", 0.5, 0, 0.5], ["F", "4h", 0, 0.2936, 0.5], ["F", "4i", 0, 0, 0.2526]], "relaxed_in": "r²SCAN", "starting_structure": "a calculated one from the Materials Project"}, "ground_state": {"method": "r²SCAN", "program": "dft", "energy_above_hull_meV_per_atom": 50, "band_gap_eV": 1.43, "magnetic_order": "antiferromagnetic"}, "run_times": {"this_property": ["HSE06 single point with band energies (14 atoms, 45 k-points, bands at 5 k-points, spin-polarised): 29 s on 16 vCPUs (AMD EPYC)."]}}